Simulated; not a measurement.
{"formula": "Sc2TaRu5Si2", "space_group": "P4/mbm", "property": "Mössbauer parameters", "of": {"nucleus": "99Ru"}, "method": {"name": "r²SCAN", "program": "dft", "known_error": "In our tests its isomer shifts missed 11 measured ones by 0.06 mm/s on average, of a range of 1.9."}, "notes": ["The parameters are for atoms at rest. Velocities are for the γ ray of 89.4 keV. The coupling is eQVzz, for the excited level's tabulated quadrupole moment Q of +231 mb (Stone, IAEA, INDC(NDS)-0833, 2021). A site's number counts its element's sites in the structure's order.", "The isomer shift is against Ru metal, from the density at the nucleus by a straight line that is fitted to the measured shifts of 11 sites. Four of those are complex ions, which we calculated in salts of our own choice. We haven't compared this nucleus's calculated couplings with measured ones.", "Spin–orbit coupling is left out, which can move the gradients at and beside Ta. In our tests it moved some heavy elements' by next to nothing, and Bi's in Bi₂Se₃ by over half."], "structure": {"cell": {"a": 9.799, "c": 3.176}, "sites": [["Sc", "4g", 0.1727, 0.6727, 0], ["Ta", "2a", 0, 0, 0], ["Ru", "2c", 0, 0.5, 0.5], ["Ru", "8j", 0.0692, 0.2071, 0.5], ["Si", "4g", 0.3731, 0.8731, 0]], "relaxed_in": "r²SCAN", "starting_structure": "a calculated one from the Alexandria database"}, "values": {"sites": {"Ru1": {"isomer_shift_mm_per_s": -0.28, "quadrupole_coupling_mm_per_s": 0.7, "Vzz_1e21_V_per_m2": 9.0, "asymmetry": 0.05, "Vzz_axis": "along c"}, "Ru2": {"isomer_shift_mm_per_s": -0.23, "quadrupole_coupling_mm_per_s": -0.4, "Vzz_1e21_V_per_m2": -5.17, "asymmetry": 0.72, "Vzz_axis": "at right angles to c"}}, "mean_isomer_shift_mm_per_s": -0.24}, "ground_state": {"method": "r²SCAN", "program": "dft", "energy_above_hull_meV_per_atom": 0, "magnetic_order": "none"}, "notes_on_the_results": {"notes": ["By Löwdin's projections, Ru1's d orbitals hold 7.58 electrons, and dxy + dx²−y² − (dxz + dyz)/2 − dz² is +0.15, with z along the axis of Vzz; Ru2's d orbitals hold 7.50 electrons, and dxy + dx²−y² − (dxz + dyz)/2 − dz² is −0.20, with z along the axis of Vzz. These counts move charge from anions to cations, so they compare only between sites with like neighbours, and to about 0.03 electron. A positive imbalance makes Vzz more positive, but uneven p orbitals, which aren't counted, often outweigh it."]}, "run_times": {"this_property": ["r²SCAN single point with electric field gradients, 2 runs (20 atoms): 14 s (288 k-points) and 21 s (600 k-points) on 16 vCPUs.", "r²SCAN single point (20 atoms, 288 k-points): 20 s on 16 vCPUs (Intel Xeon).", "Together these used 15 vCPU-minutes."]}}